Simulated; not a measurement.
{"formula": "SrTiO3", "space_group": "Imma", "property": "vacancy", "of": {"defect": "Sr vacancy", "charge": 0}, "method": {"name": "r²SCAN supercell, relaxed in a fixed cell", "program": "dft", "known_error": "In 25 pure metals the vacancy's energy was 0.3 eV from the measured one on average and up to 1.1 eV off, and five vacancies other than O's in compounds with a gap were 0.2 to 1.1 eV too low; no alloy or metallic compound was checked, and of magnetic compounds only two oxides, whose O vacancies were 0.3 and 0.9 eV too high."}, "notes": ["It is in a supercell of 80 atoms that repeats every 11.0 Å.", "In the compound the chemical potential of Sr is at most its element's, and wherever it is lower, the vacancy costs less by as much.", "Only the neutral defect was calculated, though in a crystal with a gap a charged one may cost less.", "The remaining notes are on the crystal's structure and ground state.", "The gap in r²SCAN is typically 20 to 30% too narrow, by our tests."], "caution": "Some of these results are doubtful; see the notes after them.", "structure": {"cell": {"a": 5.522, "b": 7.805, "c": 5.53}, "sites": [["Sr", "4e", 0, 0.25, 0.5003], ["Ti", "4a", 0, 0, 0], ["O", "4e", 0, 0.25, 0.0228], ["O", "8g", 0.25, 0.5115, 0.25]], "relaxed_in": "r²SCAN", "starting_structure": "a calculated one from the Open Quantum Materials Database"}, "values": {"formation_energy_with_its_atom_put_in_its_element_eV": 9.41, "the_same_with_no_atom_moved_eV": 10.45, "element_as": "fcc Sr (space group Fm-3m, ferromagnetic in r²SCAN, unlike the real metal; the moments lower that metal by about 8 meV per Sr atom)", "change_of_net_moment_muB": 0.0}, "ground_state": {"method": "r²SCAN", "program": "dft", "energy_above_hull_meV_per_atom": 0, "magnetic_order": "none"}, "notes_on_the_results": {"notes": ["Relaxing moves the nearest atoms: 12 O by between 0.04 Å inwards and 0.21 Å outwards.", "The crystal's gap in r²SCAN is 2.31 eV, and the vacancy leaves 2.0 holes in the valence band or near it. Electrons or holes crowd the band of so small a cell, and an estimate of that, 0.08 eV, has been taken off the energy.", "Many real oxides, nitrides and halides trap a hole on one or two anions beside a cation's vacancy, and a functional without exact exchange tends to spread it. So such a vacancy's empty levels may lie much deeper in the gap, and nothing here shows that it is a shallow acceptor.", "One Sr lies 7.8 Å away, about as far as the supercell reaches, yet its bond to one O, which is 6.2 Å from the defect, goes from 2.64 to 2.76 Å. So the distortion may be that of the defect and its copies together, and a lone one's may differ. A learned potential (PET-OMat) gave DFT its first guess, and found no other low minimum by pushing the atoms around this vacancy. Four further starting structures for DFT had a new bond between two of the vacancy's anions. Those gave no clearly lower form. Also relaxed: the same site from a starting structure with bonded anions, 0.41 eV higher (its largest move is O's 1.32 Å and its shortest new contact is O–O at 1.47 Å); the same site from a starting structure with bonded anions, 0.62 eV higher (its largest move is O's 0.77 Å and its shortest new contact is O–O at 1.49 Å).", "The remaining notes are on the crystal's structure and ground state.", "The crystal's relaxation began in space group Pnma with 20 atoms in the primitive cell, and ended within 0.03 Å of the higher symmetry of space group Imma."]}, "run_times": {"this_property": ["The learned potential PET-OMat, relaxations of a supercell with a vacancy (79 atoms, 1 defect position): 2.3 min on 16 vCPUs (AMD EPYC).", "r²SCAN relaxation in a fixed cell, 6 runs (8 k-points): from 22 s (80 atoms, 5 steps) to 61 s (79 atoms, 13 steps) on 16 vCPUs (AMD EPYC), summing to 3.7 min.", "r²SCAN single point, 11 runs (79 atoms): from 21 s (16 k-points) to 41 s (8 k-points, spin-polarised) on 16 vCPUs (AMD EPYC), summing to 6.1 min.", "r²SCAN single point, 3 runs: from 5 s (10 atoms, 64 k-points) to 49 s (79 atoms, 8 k-points) on 4 vCPUs (AMD EPYC), summing to 60 s.", "Together these used 3.3 vCPU-hours.", "Its runs, timed or not, include those on the perfect crystal, but not any shared ones behind its element's energy."]}}